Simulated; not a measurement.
{"formula": "RbPaOBr4", "space_group": "C2/m", "property": "relaxed structure and formation energy", "method": {"name": "r²SCAN+rVV10", "program": "dft", "known_error": "On compounds of Pa to Cm in our tests, with or without rVV10, it missed over 50 measured formation enthalpies by 0.07 to 0.08 eV per atom and 147 volumes by 2.2% on average. Its competing phases and elements may have used any of our builds. Put on one zero, their energies agreed within 0.13 meV per atom in nine of ten, but about one magnetic run in fifty ended in another state."}, "notes": ["A learned potential took the relaxation's first steps, and DFT finished it. No distortion of lower symmetry was looked for, except any that an order of spins or orbitals brings, so the crystal may be unstable against one.", "The values with spin–orbit coupling rest on a further run, with no atom moved. All the others leave it out. With Pa to Cm we haven't tested the coupling's effect on the formation energy against measurement, and it can differ much between functionals and between programs.", "The hull is built from a list of measured and predicted phases of these elements, in the same method. Most of those were relaxed by a learned potential and then loosely by DFT, which in a few left the potential's cell as it was.", "In our tests the cohesive energies of Th to Cm missed by up to 1 eV per atom.", "A label such as Br1 counts that element's sites, in the structure's order.", "Our list of phases has no other structure of this formula, so none was compared.", "Few compounds of Pa have been made, so a missing competing phase is likelier than usual.", "Protactinium has no stable isotope, so this crystal is radioactive.", "Where empty 5f levels set the gap, that in r²SCAN+rVV10 can be far narrower than a hybrid functional's, and we haven't tested it against measurement.", "With spin–orbit coupling a gap in r²SCAN+rVV10 is usually too narrow, so it needn't be nearer the real one than the gap without."], "values": {"formation_energy_eV_per_atom": -2.223, "energy_above_hull_meV_per_atom": 0, "cohesive_energy_eV_per_atom": 4.58, "band_gap_eV": 2.48, "gap_is_direct": false, "least_direct_gap_eV": 2.6, "density_g_per_cm3": 4.98, "volume_Å3_per_atom": 31.09, "magnetic_order": "none", "formation_energy_with_spin_orbit_eV_per_atom": -2.236, "band_gap_with_spin_orbit_eV": 2.27, "least_direct_gap_with_spin_orbit_eV": 2.47, "dimensions_of_bonding": 2, "is_polar": false, "nearest_neighbours_Å": {"Pa–O": 2.08, "Pa–Br": 2.76, "Rb–Br": 3.48}, "neighbours": {"Rb": "8 Br (4 at 3.48 and 4 at 3.53 Å) [RbBr₈ cube]", "Pa": "2 O at 2.08 Å (180° apart) and 4 Br (2 at 2.76 and 2 at 2.77 Å) [PaO₂Br₄ octahedron, angles 87 to 93°]", "O": "2 Pa at 2.08 Å (180° apart)", "Br1": "1 Pa at 2.77 Å and 2 Rb at 3.53 Å", "Br2": "1 Pa at 2.76 Å and 2 Rb at 3.48 Å"}, "lowest_mixture_of_other_formulas": [{"formula": "RbPaBr6", "space_group": "C2/m", "share_of_atoms": 0.571, "formation_energy_eV_per_atom": -1.726, "structure_is_from": "Alexandria"}, {"formula": "PaO2Br", "space_group": "Cmcm", "share_of_atoms": 0.286, "formation_energy_eV_per_atom": -3.254, "structure_is_by_analogy": true}, {"formula": "RbBr", "space_group": "Pm-3m", "share_of_atoms": 0.143, "formation_energy_eV_per_atom": -1.985, "structure_is_from": "the Materials Project"}], "energy_above_that_mixture_meV_per_atom": -24}, "structure": {"cell": {"a": 13.424, "b": 4.164, "c": 8.195, "beta": 108.15}, "sites": [["Rb", "2a", 0, 0, 0], ["Pa", "2d", 0, 0.5, 0.5], ["O", "2c", 0, 0, 0.5], ["Br", "4i", 0.3496, 0, 0.1801], ["Br", "4i", 0.3533, 0, 0.672]], "relaxed_in": "r²SCAN+rVV10", "before_relaxation": {"source": "a guess, made by putting other elements into another crystal's structure, and relaxing or resizing it with learned potentials", "space_group": "C2/m", "cell": {"a": 14.441, "b": 4.147, "c": 8.411, "beta": 108}, "sites": [["Rb", "2a", 0, 0, 0], ["Pa", "2d", 0, 0.5, 0.5], ["O", "2c", 0, 0, 0.5], ["Br", "4i", 0.3598, 0, 0.188], ["Br", "4i", 0.3629, 0, 0.6687]]}}, "notes_on_the_results": {"notes": ["Through its 2 O and 4 Br, Pa shares corners with 2 Pa (Pa–O–Pa 180°). That count leaves out Rb.", "The strongest bonds, judged by their lengths, form layers, and the shortest contact between those is Br–Br at 3.89 Å.", "The formation energy is relative to bcc Rb, tetragonal Pa, O₂ molecules and solid Br₂.", "The RbBr in the mixture lies 3 meV per atom below its usual form, which is in space group Fm-3m (COD 9009737).", "No moments survive from a start with parallel spins.", "The band gap is indirect, from Γ to the zone-boundary point k = (0.5, 0.5, 0). The least direct gap lies at Γ. Here k is in the reciprocal axes of the conventional cell."]}, "run_times": {"relaxation_and_ground_state": ["The learned potential PET-MAD, first guess at the structure, which DFT may not use (7 atoms): 9 s on 4 vCPUs (AMD EPYC).", "r²SCAN+rVV10 single point, 2 runs (7 atoms): 10 s (36 k-points) and 22 s (60 k-points, spin-polarised) on 4 vCPUs (Intel Xeon).", "r²SCAN+rVV10 relaxation, 2 runs (7 atoms): 5 s (200 k-points, 2 steps) and 6 s (60 k-points, 7 steps) on 16 vCPUs (AMD EPYC).", "r²SCAN+rVV10 single point with band energies (7 atoms, 60 k-points, bands at 88 k-points): 4 s on 16 vCPUs (AMD EPYC).", "r²SCAN+rVV10 single point with band energies (7 atoms, 60 k-points, bands at 27 k-points): 16 s on 4 vCPUs (Intel Xeon).", "r²SCAN+rVV10+SOC single point with band energies, 2 runs (7 atoms, 36 k-points): 10 s (bands at 11 k-points) and 15 s (with a search for the band edges over many further k-points) on 16 vCPUs (Intel Xeon).", "Together these used 14 vCPU-minutes."]}}